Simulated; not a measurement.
{"series": "recombinative desorption, as the site changes (reaction: Cl* + H* → HCl(g); crystal: Si₀.₂₅Ge₀.₇₅; face: (001)-2×1; cover of the other sites: H)", "what_changes": "the site", "about": "These values are gathered from the members' own records, and the series may have further members that aren't given here. A pair of members is compared in the methods that have both. The methods disagree on it if two put it in opposite orders, each by more than any stated margin, and it's otherwise too close to tell if one is within that margin. Signs are counted likewise. A percentage is null where the mean size is within the margin. Agreement between methods doesn't show that they're right.", "quantities": [{"quantity": "the barrier from the lowest earlier minimum on the surface to the saddle, in eV", "methods_and_checks": [{"for": ["at neighbouring atoms of two dimers in one row (Si–Cl and Si–H)"], "about": "Plane-wave PAW DFT on slabs in the DFT code, with no zero-point terms. A learned potential proposed the structures, r²SCAN+rVV10 converged them, and any other method is a single point on those. This sort of step missed our check against measurements. Against 6 measured barriers to the desorption of H₂ from Si, Ge and diamond, and of HCl and HBr from Ge, with zero-point terms added and the lowest of our mechanisms for each, r²SCAN+rVV10 was off by 0.33 eV on average (15% of their mean size), and too high in 4. On the same structures the error was 0.34 eV (15%) in HSE06-D3(BJ), 0.43 eV (19%) in rev-vdW-DF2, 0.49 eV (21%) in RPBE. Of 8 differences over 0.3 eV between those cases, r²SCAN+rVV10 had the right sign in 8, and was off by 0.63 eV (39%) on average. Most of the references rest on desorption peaks with an assumed prefactor, and are uncertain by about 15%. The largest misses, on diamond, are each for one mechanism. RPBE has no dispersion term, so can put a state that dispersion binds, as it does a large adsorbed molecule, far too high. The methods' agreement is therefore also counted without it."}, {"for": ["at the two atoms of one dimer (Si–Cl and Si–H)"], "about": "Plane-wave PAW DFT on slabs in the DFT code, with no zero-point terms. A learned potential proposed the structures, r²SCAN+rVV10 converged them, and any other method is a single point on those. This sort of step missed our check against measurements. Against 6 measured barriers to the desorption of H₂ from Si, Ge and diamond, and of HCl and HBr from Ge, with zero-point terms added and the lowest of our mechanisms for each, r²SCAN+rVV10 was off by 0.33 eV on average (15% of their mean size), and too high in 4. On the same structures the error was 0.34 eV (15%) in HSE06-D3(BJ), 0.43 eV (19%) in rev-vdW-DF2, 0.49 eV (21%) in RPBE. Of 8 differences over 0.3 eV between those cases, r²SCAN+rVV10 had the right sign in 8, and was off by 0.63 eV (39%) on average. Most of the references rest on desorption peaks with an assumed prefactor, and are uncertain by about 15%. The largest misses, on diamond, are each for one mechanism. RPBE has no dispersion term, so can put a state that dispersion binds, as it does a large adsorbed molecule, far too high. The methods' agreement is therefore also counted without it. A value “on a cluster” is a hybrid's on the slab, corrected to the named method on a cluster that is cut from it, and so isn't independent of that hybrid's."}], "members": [{"member": "at neighbouring atoms of two dimers in one row (Si–Cl and Si–H)", "note": "Its own record lists a doubt.", "r²SCAN+rVV10": 3.03, "HSE06-D3(BJ)": 3.01, "rev-vdW-DF2": 2.75, "RPBE": 2.72}, {"member": "at the two atoms of one dimer (Si–Cl and Si–H)", "r²SCAN+rVV10": 2.75, "HSE06-D3(BJ)": 2.64, "rev-vdW-DF2": 2.44, "RPBE": 2.38, "ωB97M-V on a cluster": 2.83}], "agreement": {"margin": 0.03, "all methods but RPBE and ωB97M-V on a cluster": {"on_each_member's_sign": {"agree": 2, "disagree": 0}, "on_each_pair's_order": {"agree": 1, "disagree": 0}}, "all methods": {"on_each_member's_sign": {"agree": 2, "disagree": 0}, "on_each_pair's_order": {"agree": 1, "disagree": 0}}, "HSE06-D3(BJ) against r²SCAN+rVV10": {"on_each_member's_sign": {"agree": 2, "disagree": 0}, "on_each_pair's_order": {"agree": 1, "disagree": 0}, "mean_difference": -0.065, "mean_absolute_difference_as_percent_of_the_mean_size": 2.2, "mean_absolute_difference_in_changes_between_members_as_percent_of_their_mean_size": 32.1}, "rev-vdW-DF2 against r²SCAN+rVV10": {"on_each_member's_sign": {"agree": 2, "disagree": 0}, "on_each_pair's_order": {"agree": 1, "disagree": 0}, "mean_difference": -0.295, "mean_absolute_difference_as_percent_of_the_mean_size": 10.2, "mean_absolute_difference_in_changes_between_members_as_percent_of_their_mean_size": 10.7}, "RPBE against r²SCAN+rVV10": {"on_each_member's_sign": {"agree": 2, "disagree": 0}, "on_each_pair's_order": {"agree": 1, "disagree": 0}, "mean_difference": -0.34, "mean_absolute_difference_as_percent_of_the_mean_size": 11.8, "mean_absolute_difference_in_changes_between_members_as_percent_of_their_mean_size": 21.4}}}, {"quantity": "the largest rise on the whole way from the reactants to the products, any desorption included, in eV", "methods_and_checks": [{"for": ["at neighbouring atoms of two dimers in one row (Si–Cl and Si–H)"], "about": "Plane-wave PAW DFT on slabs in the DFT code, with no zero-point terms. A learned potential proposed the structures, r²SCAN+rVV10 converged them, and any other method is a single point on those. This sort of step missed our check against measurements. Against 6 measured barriers to the desorption of H₂ from Si, Ge and diamond, and of HCl and HBr from Ge, with zero-point terms added and the lowest of our mechanisms for each, r²SCAN+rVV10 was off by 0.33 eV on average (15% of their mean size), and too high in 4. On the same structures the error was 0.34 eV (15%) in HSE06-D3(BJ), 0.43 eV (19%) in rev-vdW-DF2, 0.49 eV (21%) in RPBE. Of 8 differences over 0.3 eV between those cases, r²SCAN+rVV10 had the right sign in 8, and was off by 0.63 eV (39%) on average. Most of the references rest on desorption peaks with an assumed prefactor, and are uncertain by about 15%. The largest misses, on diamond, are each for one mechanism. RPBE has no dispersion term, so can put a state that dispersion binds, as it does a large adsorbed molecule, far too high. The methods' agreement is therefore also counted without it."}, {"for": ["at the two atoms of one dimer (Si–Cl and Si–H)"], "about": "Plane-wave PAW DFT on slabs in the DFT code, with no zero-point terms. A learned potential proposed the structures, r²SCAN+rVV10 converged them, and any other method is a single point on those. This sort of step missed our check against measurements. Against 6 measured barriers to the desorption of H₂ from Si, Ge and diamond, and of HCl and HBr from Ge, with zero-point terms added and the lowest of our mechanisms for each, r²SCAN+rVV10 was off by 0.33 eV on average (15% of their mean size), and too high in 4. On the same structures the error was 0.34 eV (15%) in HSE06-D3(BJ), 0.43 eV (19%) in rev-vdW-DF2, 0.49 eV (21%) in RPBE. Of 8 differences over 0.3 eV between those cases, r²SCAN+rVV10 had the right sign in 8, and was off by 0.63 eV (39%) on average. Most of the references rest on desorption peaks with an assumed prefactor, and are uncertain by about 15%. The largest misses, on diamond, are each for one mechanism. RPBE has no dispersion term, so can put a state that dispersion binds, as it does a large adsorbed molecule, far too high. The methods' agreement is therefore also counted without it. A value “on a cluster” is a hybrid's on the slab, corrected to the named method on a cluster that is cut from it, and so isn't independent of that hybrid's."}], "members": [{"member": "at neighbouring atoms of two dimers in one row (Si–Cl and Si–H)", "note": "Its own record lists a doubt.", "r²SCAN+rVV10": 3.19, "HSE06-D3(BJ)": 3.19, "rev-vdW-DF2": 3.09, "RPBE": 2.77}, {"member": "at the two atoms of one dimer (Si–Cl and Si–H)", "r²SCAN+rVV10": 3.01, "HSE06-D3(BJ)": 2.96, "rev-vdW-DF2": 2.7, "RPBE": 2.42, "ωB97M-V on a cluster": 3.09}], "agreement": {"margin": 0.03, "all methods but RPBE and ωB97M-V on a cluster": {"on_each_member's_sign": {"agree": 2, "disagree": 0}, "on_each_pair's_order": {"agree": 1, "disagree": 0}}, "all methods": {"on_each_member's_sign": {"agree": 2, "disagree": 0}, "on_each_pair's_order": {"agree": 1, "disagree": 0}}, "HSE06-D3(BJ) against r²SCAN+rVV10": {"on_each_member's_sign": {"agree": 2, "disagree": 0}, "on_each_pair's_order": {"agree": 1, "disagree": 0}, "mean_difference": -0.025, "mean_absolute_difference_as_percent_of_the_mean_size": 0.8, "mean_absolute_difference_in_changes_between_members_as_percent_of_their_mean_size": 27.8}, "rev-vdW-DF2 against r²SCAN+rVV10": {"on_each_member's_sign": {"agree": 2, "disagree": 0}, "on_each_pair's_order": {"agree": 1, "disagree": 0}, "mean_difference": -0.205, "mean_absolute_difference_as_percent_of_the_mean_size": 6.6, "mean_absolute_difference_in_changes_between_members_as_percent_of_their_mean_size": 116.7}, "RPBE against r²SCAN+rVV10": {"on_each_member's_sign": {"agree": 2, "disagree": 0}, "on_each_pair's_order": {"agree": 1, "disagree": 0}, "mean_difference": -0.505, "mean_absolute_difference_as_percent_of_the_mean_size": 16.3, "mean_absolute_difference_in_changes_between_members_as_percent_of_their_mean_size": 94.4}}}, {"quantity": "the reaction energy, in eV", "methods_and_checks": [{"for": ["at neighbouring atoms of two dimers in one row (Si–Cl and Si–H)"], "about": "Plane-wave PAW DFT on slabs in the DFT code, with no zero-point terms. A learned potential proposed the structures, r²SCAN+rVV10 converged them, and any other method is a single point on those. This sort of step missed our check against measurements. Against 6 measured barriers to the desorption of H₂ from Si, Ge and diamond, and of HCl and HBr from Ge, with zero-point terms added and the lowest of our mechanisms for each, r²SCAN+rVV10 was off by 0.33 eV on average (15% of their mean size), and too high in 4. On the same structures the error was 0.34 eV (15%) in HSE06-D3(BJ), 0.43 eV (19%) in rev-vdW-DF2, 0.49 eV (21%) in RPBE. Of 8 differences over 0.3 eV between those cases, r²SCAN+rVV10 had the right sign in 8, and was off by 0.63 eV (39%) on average. Most of the references rest on desorption peaks with an assumed prefactor, and are uncertain by about 15%. The largest misses, on diamond, are each for one mechanism. RPBE has no dispersion term, so can put a state that dispersion binds, as it does a large adsorbed molecule, far too high. The methods' agreement is therefore also counted without it."}, {"for": ["at the two atoms of one dimer (Si–Cl and Si–H)"], "about": "Plane-wave PAW DFT on slabs in the DFT code, with no zero-point terms. A learned potential proposed the structures, r²SCAN+rVV10 converged them, and any other method is a single point on those. This sort of step missed our check against measurements. Against 6 measured barriers to the desorption of H₂ from Si, Ge and diamond, and of HCl and HBr from Ge, with zero-point terms added and the lowest of our mechanisms for each, r²SCAN+rVV10 was off by 0.33 eV on average (15% of their mean size), and too high in 4. On the same structures the error was 0.34 eV (15%) in HSE06-D3(BJ), 0.43 eV (19%) in rev-vdW-DF2, 0.49 eV (21%) in RPBE. Of 8 differences over 0.3 eV between those cases, r²SCAN+rVV10 had the right sign in 8, and was off by 0.63 eV (39%) on average. Most of the references rest on desorption peaks with an assumed prefactor, and are uncertain by about 15%. The largest misses, on diamond, are each for one mechanism. RPBE has no dispersion term, so can put a state that dispersion binds, as it does a large adsorbed molecule, far too high. The methods' agreement is therefore also counted without it. A value “on a cluster” is a hybrid's on the slab, corrected to the named method on a cluster that is cut from it, and so isn't independent of that hybrid's."}], "members": [{"member": "at neighbouring atoms of two dimers in one row (Si–Cl and Si–H)", "note": "Its own record lists a doubt.", "r²SCAN+rVV10": 3.19, "HSE06-D3(BJ)": 3.19, "rev-vdW-DF2": 3.09, "RPBE": 2.77}, {"member": "at the two atoms of one dimer (Si–Cl and Si–H)", "r²SCAN+rVV10": 3.01, "HSE06-D3(BJ)": 2.96, "rev-vdW-DF2": 2.7, "RPBE": 2.42, "ωB97M-V on a cluster": 3.09}], "agreement": {"margin": 0.03, "all methods but RPBE and ωB97M-V on a cluster": {"on_each_member's_sign": {"agree": 2, "disagree": 0}, "on_each_pair's_order": {"agree": 1, "disagree": 0}}, "all methods": {"on_each_member's_sign": {"agree": 2, "disagree": 0}, "on_each_pair's_order": {"agree": 1, "disagree": 0}}, "HSE06-D3(BJ) against r²SCAN+rVV10": {"on_each_member's_sign": {"agree": 2, "disagree": 0}, "on_each_pair's_order": {"agree": 1, "disagree": 0}, "mean_difference": -0.025, "mean_absolute_difference_as_percent_of_the_mean_size": 0.8, "mean_absolute_difference_in_changes_between_members_as_percent_of_their_mean_size": 27.8}, "rev-vdW-DF2 against r²SCAN+rVV10": {"on_each_member's_sign": {"agree": 2, "disagree": 0}, "on_each_pair's_order": {"agree": 1, "disagree": 0}, "mean_difference": -0.205, "mean_absolute_difference_as_percent_of_the_mean_size": 6.6, "mean_absolute_difference_in_changes_between_members_as_percent_of_their_mean_size": 116.7}, "RPBE against r²SCAN+rVV10": {"on_each_member's_sign": {"agree": 2, "disagree": 0}, "on_each_pair's_order": {"agree": 1, "disagree": 0}, "mean_difference": -0.505, "mean_absolute_difference_as_percent_of_the_mean_size": 16.3, "mean_absolute_difference_in_changes_between_members_as_percent_of_their_mean_size": 94.4}}}]}